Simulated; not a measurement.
{"formula": "PtS2", "space_group": "P-3m1", "property": "core-level shift in X-ray photoemission", "of": {"line": "Pt 4f", "reference": "platinum, in space group 225"}, "method": {"name": "r²SCAN without spin–orbit coupling, with a core electron taken out of one atom in a supercell of 54 atoms, and the valence electrons relaxed (ΔSCF). Our own script subtracts the reference crystal's result", "program": "VASP 6.6.1, with our DFT code and pydefect 0.10.1 for a charged supercell's images", "known_error": "In our tests on 31 lines of mostly covalent crystals with a gap and no oxygen or halogen, it missed the measured shifts by 0.3 eV on average, usually too high, and by about 0.9 in diamond, AlN and ZnS, while in ionic oxides most shifts were about 1 eV too high."}, "notes": ["The hole leaves the supercell charged. The screening part includes a correction of +0.14 eV for its periodic images, with the electrons' permittivity of 9.9 to 17.4 that our DFT code gives in r²SCAN.", "Counted from the valence band's top, as the known error's measurements of such crystals are too, a shift tells as much of that top as of the atom's charge. Counted from the Fermi level, as most spectra are, the line would lie higher by up to that top's real distance from the conduction band. The top is r²SCAN's, whose error differs between kinds of state, so a small shift between two crystals with unlike tops may be the functional's.", "A positive shift is a higher binding energy than the reference's. The initial-state part is from the level's depth in the ground state, and the screening part is positive where the hole is screened less well than in the reference. Satellites, vibrations and surfaces are left out.", "The level's depth is from the crystal's own cell, and the screening part from two runs of the supercell with the same settings, with the hole and without. There the hole's atom is a species of its own, and the others may have softer PAW files.", "The reference was calculated at its measured structure."], "caution": "The crystal's structure or ground state is in some doubt; see the notes after the results.", "structure": {"cell": {"a": 3.552, "c": 5.127}, "sites": [["Pt", "1a", 0, 0, 0], ["S", "2d", "1/3", "2/3", 0.2391]], "relaxed_in": "r²SCAN+rVV10", "starting_structure": "a measured one from the Crystallography Open Database"}, "values": {"binding_energy_from_the_valence_band_top_eV": 73.18, "binding_energy_shift_eV": 2.11, "initial_state_part_eV": 1.09, "screening_part_eV": 1.02, "counted_from": "the valence band's top", "reference_counted_from": "the Fermi level"}, "ground_state": {"method": "r²SCAN+rVV10", "program": "our DFT code", "energy_above_hull_meV_per_atom": 0, "magnetic_order": "none"}, "notes_on_the_results": {"notes": ["The remaining notes are on the crystal's structure and ground state.", "At its size, the gap in r²SCAN+rVV10 is typically 20 to 40% too narrow, by our tests, and can be under half the real one."]}, "run_times": {"this_property": ["Our DFT code, r²SCAN DFPT permittivity and Born charges with their ground state (3 atoms, 700 k-points, 700-point k-mesh for the density and further k-points of its own for the field's response): 20 s on 4 vCPUs (AMD EPYC).", "pydefect, image-charge correction: 1 s on 4 vCPUs (Intel Xeon).", "Its runs, timed or not, include those on its reference."]}}